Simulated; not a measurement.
{"formula": "BaMg2Bi2", "space_group": "P-3m1", "property": "surface energy and band edges", "of": {"face": "(1 0 -1 0)", "termination": "half a plane of Ba, with MgBi at 1.40 Å beneath it as cut"}, "method": {"name": "r²SCAN+rVV10 on a slab, with HSE06 for the band edges that are marked so", "program": "dft", "known_error": "In our tests on ten faces, ionisation energies were on average 0.4 eV off in HSE06 and 0.8 in r²SCAN, and up to 1.1 and 1.7 too low (MgO), and seven faces' affinities 0.3 and 0.4 eV off on average, and up to 0.9 and 1.2; the surface energy is untested."}, "notes": ["The cut leaves half of one plane on each side, and a face that ends in a whole plane can have very different values.", "The slab is bare and stoichiometric. A learned potential (PET-OMat) chose its cut and starting positions, from which r²SCAN+rVV10 relaxed it, with its middle held. A reconstruction may have been missed.", "The remaining notes are on the crystal's structure and ground state.", "The ground state's two gaps alone don't show whether spin–orbit coupling has inverted the bands.", "Without spin–orbit coupling, the gap in r²SCAN+rVV10 of a compound of Pb, Bi or Po can be far wider than the real one, as it is in PbTe and Bi₂Te₃.", "With spin–orbit coupling a gap in r²SCAN+rVV10 is usually too narrow, unless the bands are inverted, so it needn't be nearer the real one than the gap without."], "caution": "Some of these results are doubtful; see the notes after them.", "values": {"surface_energy_J_per_m2": 0.69, "ionisation_energy_eV": 2.97, "electron_affinity_eV": 1.92, "ionisation_energy_hse06_eV": 3.03, "electron_affinity_hse06_eV": 1.9, "gap_at_face_eV": 1.06, "tensile_surface_stress_averaged_over_directions_N_per_m": -0.1, "outer_atoms_move_out_from_slab_middle_A": {"Ba": -0.19}}, "structure": {"cell": {"a": 4.864, "c": 8.247}, "sites": [["Ba", "1a", 0, 0, 0], ["Mg", "2d", "1/3", "2/3", 0.3778], ["Bi", "2d", "1/3", "2/3", 0.7357]], "relaxed_in": "r²SCAN+rVV10", "starting_structure": "a measured one from the Crystallography Open Database", "slab": {"atoms": 60, "thickness_A": 25.3, "surface_cell": {"a": 8.25, "b": 9.73, "gamma": 90.0}}}, "ground_state": {"method": "r²SCAN+rVV10", "program": "dft", "energy_above_hull_meV_per_atom": 0, "magnetic_order": "none"}, "notes_on_the_results": {"notes": ["The cut breaks 7.5 Ba–Bi (3.56 Å) and 5.0 Mg–Bi (2.96 Å) bonds per nm², besides 2.5 Mg–Mg (3.46 Å) contacts, for the two new faces together.", "The values leave out spin–orbit coupling, which takes the crystal's gap from 1.06 to 0.47 eV, and can move both band edges. If it inverts the bands, the real face may have states that cross the gap."]}, "run_times": {"this_property": ["The learned potential PET-OMat, first guess at the structure, which DFT may not use (5 atoms): 9 s on 4 vCPUs (Intel Xeon).", "The learned potential PET-OMat, screening and relaxations of candidate slabs, 3 runs (at most 128 atoms): from 22 s (1 face) to 2.8 min (12 faces) on 16 vCPUs (AMD EPYC), summing to 3.6 min.", "r²SCAN+rVV10 relaxation in a fixed cell, 7 runs (cell with vacuum): from 8 s (15 atoms, 16 k-points, 2 steps) to 81 s (60 atoms, 4 k-points, 6 steps) on 16 vCPUs (AMD EPYC), summing to 4.1 min.", "r²SCAN+rVV10 relaxation in a fixed cell (10 atoms, 16 k-points, cell with vacuum, 4 steps): 11 s on 4 vCPUs (AMD EPYC).", "r²SCAN+rVV10 single point, 8 runs: from 8 s (10 atoms, 120 k-points) to 67 s (60 atoms, 9 k-points, cell with vacuum) on 16 vCPUs (AMD EPYC), summing to 3.2 min.", "r²SCAN+rVV10 single point, 8 runs: from 8 s (5 atoms, 75 k-points) to 28 s (20 atoms, 8 k-points, cell with vacuum) on 4 vCPUs (AMD EPYC), summing to 1.9 min.", "r²SCAN+rVV10 single point with band energies, 4 runs (cell with vacuum): from 9 s (15 atoms, 25 k-points, bands at 12 k-points) to 1.7 min (60 atoms, 9 k-points, bands at 14 k-points) on 16 vCPUs (AMD EPYC), summing to 3.5 min.", "r²SCAN+rVV10 single point with band energies, 2 runs (5 atoms, bands at 1 k-point): 5 s (75 k-points) and 12 s (144 k-points) on 4 vCPUs (AMD EPYC).", "HSE06 single point with band energies (5 atoms, 144 k-points, bands at 2 k-points): 22 s on 16 vCPUs (AMD EPYC).", "HSE06 single point, 4 runs (cell with vacuum): from 31 s (10 atoms, 9 k-points) to 35 min (40 atoms, 4 k-points) on 16 vCPUs (AMD EPYC), summing to 55 min.", "Together these used 19 vCPU-hours.", "These runs were for 4 cuts of its faces together."]}}